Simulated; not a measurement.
{"formula": "Ca2InIrO6", "space_group": "P2_1/c", "property": "band gap and magnetic moments under pressure", "method": {"name": "r²SCAN, from cells of slightly less and more volume with the shape and atoms relaxed, at 0 K", "program": "dft", "known_error": "In our tests of r²SCAN on nine mostly stiff crystals without moments, the gap's dE/d ln V was on average 1.0 eV from the measured one and its dE/dP 7 meV per GPa, though a soft crystal's error per GPa can be many times that, and those tests say nothing of a magnet's slopes."}, "notes": ["The slopes leave out spin–orbit coupling, which can change them.", "The remaining notes are on the crystal's structure and ground state.", "The magnetic orders were compared without spin–orbit coupling, which is strong on Ir, and can change which is lowest.", "r²SCAN can choose the wrong magnetic order, or give one to a crystal that really has none."], "caution": "The crystal's structure or ground state is in some doubt; see the notes after the results.", "structure": {"cell": {"a": 5.457, "b": 5.712, "c": 9.507, "beta": 124.29}, "sites": [["Ca", "4e", 0.2641, 0.0592, 0.7499], ["In", "2a", 0, 0, 0], ["Ir", "2d", 0.5, 0, 0.5], ["O", "4e", 0.1519, 0.0471, 0.2603], ["O", "4e", 0.2625, 0.6846, 0.0497], ["O", "4e", 0.3773, 0.2098, 0.0622]], "relaxed_in": "r²SCAN", "starting_structure": "a calculated one from the Alexandria database"}, "values": {"gap_slope_with_pressure_meV_per_GPa": -7.2, "gap_slope_with_log_volume_eV": 1.17, "least_direct_gap_slope_with_log_volume_eV": 1.12, "log_moment_slope_with_log_volume": 0.22, "hydrostatic_bulk_modulus_GPa": 161}, "ground_state": {"method": "r²SCAN", "program": "dft", "energy_above_hull_meV_per_atom": 36, "band_gap_eV": 0.21, "band_gap_with_spin_orbit_eV": 0.23, "magnetic_order": "antiferromagnetic"}, "notes_on_the_results": {"notes": ["With 1% less and more volume (steps of 0.01 in ln V), and the shape and atoms relaxed, in the same magnetic order, the pressure changes by +1.65 and −1.58 GPa, which is a bulk modulus of 161 GPa. Each 1% of volume changes a by 0.38%, b by 0.26% and c by 0.36%, and the angles too.", "The r²SCAN gap changes by −12 meV when squeezed and by +12 meV when stretched, so dE/d ln V is 1.17 eV and dE/dP is −7.2 meV per GPa.", "The least direct gap changes by −11 meV when squeezed and by +11 meV when stretched, so its dE/d ln V is 1.12 eV and its dE/dP is −6.9 meV per GPa.", "The integral of the spin density's size, which is 0.20 μB per atom, changes by −0.23% when squeezed and by +0.21% when stretched, so d ln m/d ln V is 0.22.", "The remaining notes are on the crystal's structure and ground state.", "The ground state's band edges weren't searched for again with spin–orbit coupling, so its gap with that may be too wide.", "Without a U, the gap in r²SCAN of a compound with moments on an open d shell can be several times too narrow.", "By the formula's charges, its Ir has four 5d electrons, and in an octahedron spin–orbit coupling usually leaves such an ion with no moment (J = 0). So the real crystal may well have no moments on Ir, and no order of them. In our tests K₂OsBr₆ and Ba₂YIrO₆ kept their moments even with the coupling, though both are really non-magnetic (Warzanowski et al., doi:10.1103/PhysRevB.108.125120, 2023; and Hammerath et al., arXiv:1707.06027, 2017)."]}, "run_times": {"this_property": ["r²SCAN relaxation in a fixed cell, 9 runs (40 atoms, 90 k-points, spin-polarised): from 62 s (1 step) to 2.6 min (6 steps) on 16 vCPUs, summing to 17 min.", "r²SCAN single point with band energies, 3 runs (40 atoms, 90 k-points, bands at 177 k-points, spin-polarised): 2.2 to 2.6 min each on 16 vCPUs (AMD EPYC), summing to 7.3 min.", "Together these used 6.6 vCPU-hours."]}}